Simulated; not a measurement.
{"formula": "NbSe2", "space_group": "P6_3/mmc", "property": "vacancy", "of": {"defect": "Se vacancy", "charge": 0}, "method": {"name": "r²SCAN+rVV10 supercell, relaxed in a fixed cell", "program": "dft", "known_error": "In 25 pure metals the vacancy's energy was 0.3 eV from the measured one on average and up to 1.1 eV off; no alloy or metallic compound was checked, and of magnetic compounds only two oxides, whose O vacancies were 0.3 and 0.9 eV too high."}, "notes": ["An element's sites are numbered in the order in which the structure lists them.", "The remaining notes are on the crystal's structure and ground state.", "r²SCAN+rVV10 can give a metal moments that are too large, or that the real one lacks, and can choose the wrong order."], "caution": "The crystal's structure or ground state is in some doubt; see the notes after the results.", "structure": {"cell": {"a": 3.481, "c": 25.187}, "sites": [["Nb", "2a", 0, 0, 0], ["Nb", "2b", 0, 0, 0.25], ["Se", "4f", "1/3", "2/3", 0.0655], ["Se", "4f", "1/3", "2/3", 0.6842]], "relaxed_in": "r²SCAN+rVV10", "starting_structure": "a calculated one from the Materials Project"}, "values": {"formation_energy_with_its_atom_put_in_its_element_eV": null, "element_as": null, "change_of_net_moment_muB": null}, "ground_state": {"method": "r²SCAN+rVV10", "program": "dft", "energy_above_hull_meV_per_atom": 21, "magnetic_order": "antiferromagnetic"}, "notes_on_the_results": {"notes": ["Its energy isn't settled. The crystal itself has a lower form, into which the defect lets it relax. With the atom put back, the supercell of 144 atoms relaxes to 3 meV per atom under the crystal, or 0.41 eV in all. There Nb has moved furthest, by 0.20 Å, and to within 0.1 Å the space group is Pmc2_1. In a metal, so small a gain may come from the sampling of k-points. In a supercell of 144 atoms that repeats every 10.4 Å, the calculation gave 1.87 eV for the vacancy on Se1, against trigonal Se (space group P3_121). The vacancy is set against the supercell relaxed without it, which lies 0.41 eV under the undistorted crystal. The cell's net moment changed by 0.27 μB. A lone vacancy's energy in this crystal may be very different, so nothing here counts as a value. A learned potential (PET-OMat) gave DFT its first guess.", "The remaining notes are on the crystal's structure and ground state.", "The crystal lies 21 meV per atom above another structure of this formula, a measured one (COD 1539310) in space group P6_3/mmc too but with its atoms arranged differently.", "In its magnetic order, a distortion shifts atoms by up to 0.01 Å, which is averaged out in the structure that is given."]}, "run_times": {"this_property": ["Choice of a supercell: 2 s on 16 vCPUs (AMD EPYC).", "The learned potential PET-OMat, relaxations of a supercell with a vacancy (143 atoms, 4 defect positions): 81 s on 16 vCPUs (AMD EPYC).", "r²SCAN+rVV10 relaxation in a fixed cell, 9 runs (8 k-points, spin-polarised): from 9.5 min (143 atoms, 8 steps) to 37 min (143 atoms, 13 steps) on 16 vCPUs, summing to 2.9 h.", "r²SCAN+rVV10 single point, 6 runs (spin-polarised): from 26 s (48 atoms, 24 k-points) to 4.9 min (143 atoms, 8 k-points) on 16 vCPUs, summing to 21 min.", "r²SCAN+rVV10 single point, 5 runs (48 k-points, spin-polarised): from 16 min to 30 min (both of those: 143 atoms) on 32 vCPUs (Intel Xeon), summing to 97 min.", "Together these used 104 vCPU-hours.", "Its runs, timed or not, include those on the perfect crystal, but not any shared ones behind its element's energy."]}}